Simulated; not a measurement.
{"formula": "Sr3Ge2B6O16", "space_group": "P-1", "property": "point defect", "of": {"defect": "B on Ge's site"}, "method": {"name": "HSE06 supercell at one k-point, with the atoms held where r²SCAN left them after a search in PBEsol, and corrected for its size", "program": "VASP 6.6.1, with our DFT code for the band gap and the permittivities, and pydefect 0.10.1 for the correction", "known_error": "This sort of defect wasn't checked systematically, but donors' levels deeper than 0.1 eV were 0.3 eV from measured ones on average, and anion vacancies' 0.5 eV; it binds localised holes less deeply than our study in r²SCAN, by up to 2 eV in the widest gaps."}, "notes": ["Charges from +1 to −1 were calculated, in a supercell of 108 atoms whose images lie 10.2 Å apart. There, at one mean-value k-point, away from Γ, VASP relaxed ten defect structures with PBEsol, and then, with r²SCAN, the best at each charge that the defect held. A relaxation stops, often at its first step in the second functional, once it is predicted to gain under 4 meV more in the first or 8 meV in the second, and that gain is counted. One that runs out of steps may have up to 50 meV left. The size correction (after Kumagai and Oba) uses a static permittivity of 7.4 to 9.2 by axis.", "This B has no valence electron left to give once the defect's charge is −1, so at +1 the further holes are on the host's atoms. Only the nearest neighbours are listed, so longer bonds may be left out.", "The remaining notes are on the crystal's structure and ground state.", "The gap in r²SCAN is typically 20 to 30% too narrow, by our tests."], "caution": "Some of these results are doubtful; see the notes after them.", "values": {"host_band_gap_eV": 6.61, "stable_charges": [1, 0, -1], "further_charges_may_be_stable": true, "transition_levels": [{"charges": "+1/0", "above_valence_band_eV": 0.64, "below_conduction_band_eV": 5.97}, {"charges": "0/-1", "above_valence_band_eV": 1.17, "below_conduction_band_eV": 5.44}]}, "structure": {"cell": {"a": 5.005, "b": 7.343, "c": 8.483, "alpha": 76.49, "beta": 77.2, "gamma": 89.74}, "sites": [["Sr", "1a", 0, 0, 0], ["Sr", "2i", 0.0967, 0.593, 0.7575], ["Ge", "2i", 0.2991, 0.1856, 0.553], ["B", "2i", 0.2707, 0.7422, 0.3042], ["B", "2i", 0.46, 0.3117, 0.9606], ["B", "2i", 0.4611, 0.0903, 0.2409], ["O", "2i", 0.0293, 0.3074, 0.6406], ["O", "2i", 0.1869, 0.3216, 0.9883], ["O", "2i", 0.266, 0.1827, 0.3535], ["O", "2i", 0.2935, 0.9639, 0.6885], ["O", "2i", 0.3312, 0.9347, 0.2043], ["O", "2i", 0.3748, 0.6112, 0.1974], ["O", "2i", 0.3871, 0.704, 0.454], ["O", "2i", 0.409, 0.7719, 0.9147]], "relaxed_in": "r²SCAN", "starting_structure": "a measured one from the Crystallography Open Database"}, "ground_state": {"method": "r²SCAN", "program": "our DFT code", "energy_above_hull_meV_per_atom": 0, "magnetic_order": "none"}, "notes_on_the_results": {"notes": ["VASP then ran HSE06 on three of the defect's structures and on the perfect cell, with the atoms held. Those are the states that were stable in r²SCAN or might become so, and the hybrid hasn't tested any other charge. The valence-band top is the perfect cell's highest level, moved by r²SCAN's step from its k-point to the true top, and the gap of 6.6 eV is HSE06's by our DFT code.", "As the Fermi level rises through the gap, the defect's charge goes from +1 to 0, then −1. (+1/0) lies 0.64 eV above the valence-band top and 5.97 eV below the conduction-band bottom. (0/−1) lies 1.17 eV above the valence-band top and 5.44 eV below the conduction-band bottom.", "Counting from the valence-band top, the study from r²SCAN's energies, in the same gap, has (0/−1) at 2.01 eV. That study's energy at a charge of 0 isn't plain r²SCAN's, whose self-interaction tends to spread a carrier. The trapped hole's energy is taken from its orbital, as calculated in the same structure without that carrier.", "At a charge of −1, it has 4 O at 1.51 Å, where Ge had 4 O at 1.75 Å. At a charge of 0, with one unpaired electron and 74% of the atoms' spin on one O, it has 4 O at 1.44 to 1.71 Å, where Ge had 4 O at 1.75 Å, and lies 0.3 Å off the site. At a charge of +1, it has 3 O at 1.39 Å, where Ge had 4 O at 1.75 Å (of which 1 O is now 2.63 Å away), and lies 0.6 Å off the site, and one O atom has moved 1.2 Å off its site, and two O have formed a bond of 1.52 Å.", "At a charge of +1, HSE06 leaves a force of 0.9 eV/Å, net of any in the perfect cell, on an atom, so that state might gain up to some tenths of an eV by relaxing. With self-interaction taken out, the study in r²SCAN traps a hole 2.01 eV from the valence-band top, at a charge of 0. Methods can differ by half an eV or more on such a carrier, even on one structure.", "No starting structure put a second hole into the first one's distortion, so a state with two may lie lower than any here, which would deepen its level or add one.", "In the study in r²SCAN, the last hole at a charge of +1 is bound hardly more deeply, if at all, than one that traps itself in the perfect crystal, which gains 1.06 eV with its self-interaction avoided. So it may belong or pass to the host, and that charge may not be stable. HSE06 often makes so wide a gap too narrow, by a few tenths of an eV or, in the widest, by over 2 eV, so levels may lie further from one edge or both than is given, and one just inside the true gap may be missed."]}, "run_times": {"this_property": ["Our DFT code, r²SCAN single point (27 atoms, 36 k-points): 20 s on 4 vCPUs (Intel Xeon).", "Our DFT code, HSE06 single point with band energies (27 atoms, 24 k-points, bands at 1 k-point): 2.9 min on 16 vCPUs (Intel Xeon).", "Our DFT code, r²SCAN single point with band energies (27 atoms, 72 k-points, bands at 4 k-points): 16 s on 16 vCPUs (Intel Xeon).", "Our DFT code, r²SCAN DFPT Γ-point phonons, permittivity and Born charges with their ground state (27 atoms, 36 k-points, further k-points of its own for the field's response): 73 s on 16 vCPUs (AMD EPYC).", "pydefect, finite-size charge corrections, 20 runs: 2 to 7 s each on 4 vCPUs, summing to 72 s.", "Its runs, timed or not, include those on the perfect crystal, and the semilocal search for the defect's structures."]}}